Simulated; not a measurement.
{"formula": "InVO4", "space_group": "P2/c", "property": "point defect", "of": {"defect": "Mo on V's site"}, "method": {"name": "r²SCAN supercell at one k-point, searched from several starting structures in PBEsol, relaxed in VASP, given its energies by single points in our DFT code, corrected for its size, and set against HSE06's band edges", "program": "VASP 6.6.1 for the supercells' structures, with our DFT code for their energies, our DFT code for the band edges and the permittivity, and pydefect 0.10.1 for the correction", "known_error": "Twenty donors' levels were 0.15 eV from measured ones on average, but the seven deeper than 0.1 eV were 0.4 off and the worst 1.4; formation energies were 0.5 eV off for Schottky and Frenkel pairs, nearly all in halides, and a like calculation of neutral oxygen vacancies was 0.8 eV off. All those tests but the oxygen vacancies' had VASP's energies for the supercells, and not our DFT code's. The cells weren't relaxed again in our DFT code, which would usually change the energies only slightly. A capture's relaxation and emission peak are more sensitive to that."}, "notes": ["Charges from +1 to −1 were calculated, in a supercell of 96 atoms whose images lie 11.0 Å apart. There, at one mean-value k-point, away from Γ, VASP relaxed ten defect structures with PBEsol, and then, with r²SCAN, the best at each charge that the defect held. A relaxation stops, often at its first step in the second functional, once it is predicted to gain under 4 meV more in the first or 8 meV in the second, and that gain is counted. One that runs out of steps may have up to 50 meV left. The size correction (after Kumagai and Oba) uses a static permittivity of 19 to 47 by axis.", "Only the nearest neighbours are listed, so longer bonds may be left out. In such a compound of V, HSE06's gap may be too wide as well as too narrow, and the levels' depths err with it. The edges' error also passes into the formation energies of charged states, and of those with a shallow or localised carrier.", "The remaining notes are on the crystal's structure and ground state.", "A real form can lie above another if it is made at high pressure or temperature. DFT can also misrank two forms, as r²SCAN puts rutile above anatase, and hcp Co above bcc.", "The gap in r²SCAN is typically 20 to 30% too narrow, by our tests."], "caution": "Some of these results are doubtful; see the notes after them.", "values": {"host_band_gap_eV": 3.04, "stable_charges": [1, 0], "further_charges_may_be_stable": true, "transition_levels": [{"charges": "+1/0", "above_valence_band_eV": 2.74, "below_conduction_band_eV": 0.29, "kind": "electron localised at the defect"}], "formation_energy_with_fermi_level_at_valence_band_top_eV": {"+1": -2.48, "0": 0.26}, "formation_energy_with_fermi_level_in_mid_gap_eV": -0.96, "growth_for_these_energies": {"favours_the_defect": "most", "chemical_potentials_from_elements_at_0_K_eV": {"Mo": -3.2, "V": -4.38}, "in_equilibrium_with": ["the phases into which the crystal would decompose, in its place", "solid In₂O₃ from the Materials Project", "solid InV₃O₉ from Alexandria", "solid V₆O₁₃ from the Materials Project", "solid In₂Mo₃O₁₂ from the Materials Project"]}, "unpaired_electrons": {"+1": 0, "0": 1}, "capture_of_a_carrier": {"charge_before": 0, "captures": "hole", "zero_phonon_line_eV": 2.74, "relaxation_energy_eV": 0.44, "mean_phonon_energy_meV": 80, "huang_rhys_factor": 5.6, "classical_barrier_to_nonradiative_capture_eV": 2.98, "emission_peak_if_radiative_eV": 2.3, "emission_width_at_300_K_eV": 0.46}}, "structure": {"cell": {"a": 4.737, "b": 5.632, "c": 4.942, "beta": 92.15}, "sites": [["In", "2e", 0, 0.2005, 0.25], ["V", "2f", 0.5, 0.6809, 0.25], ["O", "4g", 0.2515, 0.1235, 0.611], ["O", "4g", 0.2897, 0.4032, 0.0441]], "relaxed_in": "r²SCAN", "starting_structure": "a calculated one from the Materials Project"}, "ground_state": {"method": "r²SCAN", "program": "our DFT code", "energy_above_hull_meV_per_atom": 57, "magnetic_order": "none"}, "notes_on_the_results": {"notes": ["Aligned by the mean electrostatic potential, HSE06's valence-band top lies 0.66 eV below r²SCAN's, and its conduction-band bottom 0.43 eV above r²SCAN's, whose gap is 1.94 eV with the supercell's settings. Unless it is said below, a deep level stays put while those edges move, so its depth changes by that edge's shift.", "The formation energies and levels are from single points in our DFT code with r²SCAN, at the same k-point, on the structures that VASP relaxed: the perfect cell's and the defect's at a charge of +1, and also as the trapped electron distorts it. The elements' energies are our DFT code's too, as the chemical potentials are. The structures, the spins, the orbitals that decide which states count and the relaxation that follows a capture are VASP's. So are r²SCAN's own gap and band edges above, and the energy by which the perfect crystal traps a carrier, which therefore compares only roughly with the energies here.", "At the level (+1/0) the electron is localised on a single V (one with 6 O neighbours). Its energy is taken from the orbital that it fills, in the distorted cell with that orbital empty, since r²SCAN would spread it out, and moves with the conduction-band bottom from r²SCAN to HSE06. It isn't known whether the defect can turn negative, since no starting structure put a second electron into the first one's distortion.", "At a charge of +1, it has 6 O at 1.80 to 2.08 Å, where V had 6 O at 1.73 to 2.10 Å. At a charge of 0 the defect has the localised electron. 63% of its orbital is on one V. The V's 6 bonds to O, of 1.73 to 2.13 Å, change by between −0.01 and +0.06 Å.", "These energies put the crystal 12 meV per atom above its competing phases of other formulas, which is within the functional's error, so it is taken as level with them, which narrows the chemical potentials' range or fixes them.", "At a charge of 0 the defect can capture a hole from the valence-band top, which frees 2.74 eV. The atoms then move, by 1.2 amu^½ Å in mass-weighted distance, and give 0.44 eV to phonons, so the emission peaks at 2.30 eV. Of that relaxation, 0.22 eV is the correction for the cell's size, mostly for the ions' polarisation beyond it. The motion and its forces are only those within the cell. By the forces that set off that motion, the phonons' mean energy is 80 meV, and so the Huang–Rhys factor is 5.6. That makes the band 0.44 eV wide at half its height in the cold, and 0.46 eV at 300 K. The two states' parabolas cross 3.0 eV up, which is the classical barrier to capture without light. Any error in HSE06's gap passes into these energies. Stiff modes rule the phonons' mean energy, so the Huang–Rhys factor is a lower bound. This isn't the light of a transition within Mo's own d or f shells, which wasn't calculated. The hole is taken from its band's edge, though by this method it first traps itself in this crystal, by perhaps 0.20 eV, which would lower the zero-phonon line by as much. In our tests in GaN, this method's emission peaks were 0.15 to 0.9 eV too low.", "Where Mo has a partly filled d or f shell, its levels are less sure, since r²SCAN misplaces such a shell. At a charge of −1 the extra electrons spread widely from each of the search's usual starting structures that settled in PBEsol, whose conduction band lies too low. So four distorted starting structures were relaxed again at a k-point where that band lies 0.07 eV higher. None gave a settled structure with those electrons localised in the gap. A DX centre isn't ruled out.", "O₂ is taken as no richer than at 1000 K and 1 bar, and all else is at 0 K. With the Fermi level less than 2.48 eV above the valence-band top its energy is below zero, so it would form until it had pushed the Fermi level back.", "The remaining notes are on the crystal's structure and ground state.", "The crystal lies 57 meV per atom above another structure of this formula, a measured one (COD 2106117) in space group Cmcm."]}, "run_times": {"this_property": ["Our DFT code, r²SCAN single point, 4 runs: from 10 s (12 atoms, 72 k-points) to 77 s (96 atoms, 1 k-point, charged cell) on 4 vCPUs, summing to 3.2 min.", "Our DFT code, HSE06 single point with band energies (12 atoms, 72 k-points, bands at 2 k-points): 41 s on 16 vCPUs (AMD EPYC).", "Our DFT code, r²SCAN single point with band energies, 2 runs (12 atoms, 160 k-points): 9 s (bands at 4 k-points) and 13 s (bands at 18 k-points) on 4 vCPUs.", "Our DFT code, r²SCAN DFPT Γ-point phonons, permittivity and Born charges with their ground state (12 atoms, 108 k-points, further k-points of its own for the field's response): 29 s on 16 vCPUs (AMD EPYC).", "pydefect, finite-size charge corrections, 16 runs: 1 to 3 s each on 4 vCPUs, summing to 31 s.", "Its runs, timed or not, include those on the perfect crystal, and any on an element, but not those behind its hull of competing phases."]}}